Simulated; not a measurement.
{"formula": "CaLaON", "space_group": "P4/mmm", "property": "Seebeck coefficient against doping and temperature", "of": {"carriers": "holes"}, "method": {"name": "Boltzmann equation at a constant relaxation time, on HSE06's bands with spin–orbit coupling, as our own script fitted them to its levels and r²SCAN's", "program": "The DFT code and BoltzTraP2 26.3.1", "known_error": "In our tests on 16 doped crystals with gaps under 1 eV in r²SCAN, it missed 66 measured coefficients by 20 μV/K in the median, and nine in ten by under 70."}, "notes": ["BoltzTraP2 interpolated the bands from 264 k-points that symmetry leaves distinct, and misses further points near the edges by about 1 meV.", "Each mass is that of one parabolic band with as many holes and the same conductivity or Seebeck coefficient. Those are of the holes alone, and count the undoped crystal's own among them.", "The values without an axis are for grains of all orientations side by side.", "While one sign of carrier conducts, the coefficient depends on how the relaxation time changes with energy, and not on its length. The second set of values has scattering in proportion to the density of states, which in doped crystals missed measurements by more, nearly always falling short, and sometimes had the wrong sign.", "Doping only moves the Fermi level in the static crystal's bands, which is crude at 10²¹ per cm³. Phonon drag and polarons are left out, and whether the crystal can be so doped or so heated isn't calculated."], "caution": "Some of these results are doubtful; see the notes after them.", "structure": {"cell": {"a": 3.635, "c": 5.031}, "sites": [["Ca", "1a", 0, 0, 0], ["La", "1d", 0.5, 0.5, 0.5], ["O", "1c", 0.5, 0.5, 0], ["N", "1b", 0, 0, 0.5]], "relaxed_in": "r²SCAN", "starting_structure": "a calculated one from the Open Quantum Materials Database"}, "values": {"net_doping_per_cm3": [1e+18, 1e+19, 1e+20, 1e+21], "seebeck_coefficient_microvolt_per_K": {"300 K": [449, 258, 108, 43], "600 K": [568, 373, 197, 89], "900 K": [533, 452, 267, 134]}, "seebeck_coefficient_with_scattering_by_density_of_states_microvolt_per_K": {"300 K": [382, 193, 50, 16], "600 K": [482, 287, 114, 36], "900 K": [320, 350, 169, 57]}, "seebeck_coefficient_by_axis_microvolt_per_K": {"a": {"300 K": [451, 259, 110, 44], "600 K": [571, 376, 200, 90], "900 K": [540, 455, 270, 135]}, "c": {"300 K": [432, 240, 84, 30], "600 K": [528, 332, 152, 57], "900 K": [424, 394, 209, 85]}}, "conductivity_over_relaxation_time_1e18_per_ohm_m_s": {"300 K": [0.047, 0.47, 4.2, 33], "600 K": [0.042, 0.41, 3.9, 33], "900 K": [0.043, 0.38, 3.7, 33]}, "conductivity_over_relaxation_time_by_axis_1e18_per_ohm_m_s": {"a": {"300 K": [0.065, 0.64, 5.8, 48], "600 K": [0.058, 0.58, 5.5, 48], "900 K": [0.061, 0.54, 5.2, 48]}, "c": {"300 K": [0.012, 0.12, 0.9, 3.1], "600 K": [0.0087, 0.085, 0.7, 3.1], "900 K": [0.0075, 0.062, 0.55, 3.0]}}, "undoped_seebeck_coefficient_microvolt_per_K": {"600 K": -223, "900 K": -168}, "undoped_seebeck_coefficient_with_scattering_by_density_of_states_microvolt_per_K": {"600 K": -496, "900 K": -386}, "undoped_seebeck_coefficient_by_axis_microvolt_per_K": {"a": {"600 K": -218, "900 K": -154}, "c": {"600 K": -289, "900 K": -342}}, "undoped_conductivity_over_relaxation_time_1e18_per_ohm_m_s": {"600 K": 0.00068, "900 K": 0.024}, "undoped_conductivity_over_relaxation_time_by_axis_1e18_per_ohm_m_s": {"a": {"600 K": 0.00094, "900 K": 0.033}, "c": {"600 K": 0.00015, "900 K": 0.0054}}, "undoped_carriers_of_each_sign_per_cm3": {"600 K": 5900000000000000.0, "900 K": 2.2e+17}, "fermi_level_below_the_valence_band_top_eV": {"300 K": [-0.07, 0.0, 0.1, 0.32], "600 K": [-0.2, -0.08, 0.06, 0.31], "900 K": [-0.36, -0.19, 0.01, 0.29]}, "conductivity_mass_in_electron_masses": {"300 K": [0.59, 0.6, 0.67, 0.86], "600 K": [0.68, 0.68, 0.72, 0.86], "900 K": [0.74, 0.74, 0.77, 0.85]}, "seebeck_mass_in_electron_masses": {"300 K": [0.71, 0.72, 0.85, 1.4], "600 K": [0.89, 0.91, 1.0, 1.6], "900 K": [1.1, 1.1, 1.2, 1.7]}, "highest_power_factor_over_relaxation_time_1e10_W_per_m_K2_s": {"300 K": 6.1, "600 K": 26, "900 K": 59}, "doping_at_that_power_factor_per_cm3": {"300 K": 1e+21, "600 K": 1e+21, "900 K": 1e+21}, "seebeck_coefficient_at_that_power_factor_microvolt_per_K": {"300 K": 43, "600 K": 89, "900 K": 134}, "with_a_coefficient_of_at_least_100_microvolt_per_K": {"highest_power_factor_over_relaxation_time_1e10_W_per_m_K2_s": {"300 K": 5.0, "600 K": 23}, "doping_at_that_power_factor_per_cm3": {"300 K": 1e+20, "600 K": 7e+20}, "seebeck_coefficient_at_that_power_factor_microvolt_per_K": {"300 K": 102, "600 K": 101}}, "gap_of_these_bands_eV": 0.9}, "ground_state": {"method": "r²SCAN", "program": "dft", "energy_above_hull_meV_per_atom": 71, "magnetic_order": "none"}, "notes_on_the_results": {"notes": ["The bands are r²SCAN's, corrected by a fit to HSE06's own levels at 68 k-points. Near the edges the fit misses a point that is left out of it by about 1 meV, on average.", "The bands have a gap of 0.90 eV, against a gap of 0.29 eV in r²SCAN with spin–orbit coupling. HSE06 places f bands only roughly, so these results would be unreliable if the narrow f bands of La lay near a band edge, which this calculation doesn't tell.", "Within 0.3 eV of their top, the valence bands have maxima at M (one valley). Valleys with a barrier of under 15 meV between them count as one.", "The undoped crystal's own electrons and holes change the coefficient by 10 μV/K or more up to 10¹⁸ per cm³ at 900 K, and the second set's often at heavier doping and lower temperature too. Those values hang on the gap, and on giving electrons and holes the same relaxation time.", "The undoped values hang on the gap, and the coefficient above all on the assumption that electrons and holes have the same relaxation time. At 600 K they hold only for a perfect crystal, since a real one's defects can outnumber so few carriers. At 300 K the gap is too wide for the sums to give them.", "The highest power factor is sought among the dopings of 10¹⁷ to 10²¹ per cm³ that give the coefficient the carriers' own sign, and leave the Fermi level within 0.5 eV of the gap. At 300, 600 and 900 K it is still rising at one of those limits. At 300 and 600 K its coefficient is under 100 μV/K in size, so the carriers' own conduction of heat would leave a poor thermoelectric.", "The remaining notes are on the crystal's structure and ground state.", "In r²SCAN, a gap as narrow as this crystal's is often half the real one, or less."]}, "run_times": {"this_property": ["r²SCAN+SOC single point with band energies, 3 runs (4 atoms, 256 k-points): from 16 s (bands at 20 k-points) to 31 s (bands at 97 k-points) on 4 vCPUs (Intel Xeon), summing to 66 s.", "r²SCAN+SOC single point with band energies (4 atoms, 256 k-points, bands at 127 k-points): 14 s on 16 vCPUs (Intel Xeon).", "Gaussian-process model of a hybrid's correction to the bands, 3 runs: 1 s each on 4 vCPUs (AMD EPYC), summing to 3 s.", "HSE06+SOC single point with band energies, 2 runs (4 atoms, 108 k-points, light settings): 31 s (bands at 20 k-points) and 32 s (bands at 28 k-points) on 16 vCPUs (Intel Xeon).", "BoltzTraP2, band interpolation and Boltzmann transport (4 atoms, 5 bands, 264 irreducible k-points): 4 s on 4 vCPUs (AMD EPYC).", "BoltzTraP2, band interpolation and search for valleys (4 atoms, 5 bands, 264 irreducible k-points): 3 s on 4 vCPUs (AMD EPYC).", "Together these used 26 vCPU-minutes."]}}